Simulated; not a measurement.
{"formula": "ZnBr2·2H2O", "space_group": "Immm", "property": "Bader charges", "method": {"name": "r²SCAN+rVV10, with Bader's analysis of the density", "program": "our DFT code", "known_error": "In our tests on over 100 crystals, our DFT code's and VASP's mean charges of an element differed by 0.01 e in the median, and by about 0.3 e at most, in perchlorates, where our DFT code's match a calculation with all the electrons."}, "notes": ["Sites are numbered by element in the order of the structure's list, and are given only where an element's atoms differ by 0.05 e or more.", "A Bader charge is not an oxidation state: in a salt it's usually smaller, and in an alloy it also counts how the atoms share the space.", "Our own script averages the atoms' charges, and gives any maximum of the density on a bond between two like atoms of a non-metal or metalloid to those atoms.", "The remaining notes are on the crystal's structure and ground state.", "In a crystal of molecules, the gap in r²SCAN+rVV10 was typically 35 to 45% narrower than by G₀W₀ in our tests."], "structure": {"cell": {"a": 7.594, "b": 10.61, "c": 10.109}, "sites": [["Zn", "2a", 0, 0, 0], ["Zn", "4h", 0, 0.1506, 0.5], ["O", "4g", 0, 0.1961, 0], ["O", "8m", 0.1868, 0, 0.149], ["H", "8l", 0, 0.2484, 0.0788], ["H", "16o", 0.264, 0.0727, 0.1578], ["Br", "4f", 0.2544, 0.5, 0], ["Br", "8l", 0, 0.2853, 0.3108]], "relaxed_in": "r²SCAN+rVV10", "starting_structure": "a measured one from the Crystallography Open Database"}, "values": {"mean_charges_e": {"Zn": 1.19, "O": -1.22, "H": 0.61, "Br": -0.59}, "charges_of_unlike_sites_e": {"Zn1": 1.48, "Zn2": 1.04, "Br1": -0.55, "Br2": -0.61}, "mean_basin_volumes_Å3": {"Zn": 12.0, "O": 18.0, "H": 2.4, "Br": 38.9}}, "ground_state": {"method": "r²SCAN+rVV10", "program": "our DFT code", "energy_above_hull_meV_per_atom": 1, "magnetic_order": "none"}, "notes_on_the_results": {"notes": ["The remaining notes are on the crystal's structure and ground state.", "Its volume ends 5% smaller than in the measured structure from which it began. The calculation leaves out thermal and zero-point expansion."]}, "run_times": {"this_property": ["Our DFT code, r²SCAN+rVV10 single point with Bader charges (27 atoms, 96 k-points): 22 s on 16 vCPUs (Intel Xeon)."]}}